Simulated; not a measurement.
{"guest": "Mo", "face": "Ir(211)", "about": "Mo in place of Ir, from the face inwards. That bears on whether it gathers at the face of a growing film of Ir, or is buried in it. The face was cut from the crystal with a = 3.86 Å. It has (111) terraces three atoms wide, between (100) steps.", "method": "Plane-wave PAW DFT in VASP 6.6.1, with its usual datasets at 450 eV. rev-vdW-DF2 made the structures, from the proposals of the learned potential PET-MAD. RPBE, BEEF-vdW and r²SCAN+rVV10 are single points on those, with all lengths scaled to each one's own lattice. The face is an ideal one, in a small cell with no other defect, and energies are electronic unless they say otherwise. The slab is Ir56, 10.1 Å thick with its lowest 16 atoms held, in a cell of 0.73 nm² by 23.7 Å. Its k-mesh is 3×3 for structures and 4×4 shifted for energies, which are extrapolated from a Gaussian smearing of 0.2 eV, and have a dipole correction. The slab's runs have no spin, and each state was tested for a magnet from one start in rev-vdW-DF2. Against rev-vdW-DF2's, lengths are +0.7% in RPBE, +0.6% in BEEF-vdW, -0.4% in r²SCAN+rVV10. The guest is counted from solid Mo, and the atom that it replaces from solid Ir.", "search": "One Ir atom was replaced in each of 4 of its planes. At each site, PET-MAD relaxed 32 starts up to 1.5 Å off the site, and DFT the lowest one or two that stayed within 2.4 Å of it and left the other atoms on theirs. Any structure in which whole planes of the film had slid was set aside, even if lower, since these values are for the unfaulted film. The guest may be lower between the atoms, on top of the face, or where a neighbour has filled the site, none of which is sought here, and nor is any barrier.", "known_errors": ["Our check against measurements, mostly quoted ones, had only lone atoms in pure metals, with no halogen and only two on a lattice site. It added the interstitials' zero-point energies. For the deepest H's energy against the enthalpy of solution in the bulk, in 14 cases (H), rev-vdW-DF2 was off by a mean 0.11 eV (24% of their mean size), and by 21% in the changes between them, which met our mark. The first figure is 42% in RPBE, 52% in BEEF-vdW and 23% in r²SCAN+rVV10. For the face's state against the deepest, beside the enthalpy of segregation, in 15 cases (C, S, Si and H), rev-vdW-DF2 was off by a mean 0.29 eV (23% of their mean size), and by 56% in the changes between them, which missed our mark. The first figure is 25% in RPBE, 25% in BEEF-vdW and 30% in r²SCAN+rVV10. Those on a lattice site were off by 0.70 eV (50%) and 0.75 eV (79%), against measurements that we had marked beforehand as weak.", "In random samples, the differences between a case's states and tops moved by a mean 0.01 eV (1% of their mean size) and at most 0.10 eV, in 174 cases, with two more k-points each way in rev-vdW-DF2. Lone atoms' formation energies then moved by a mean 0.01 eV (1% of their mean size) and at most 0.14 eV, in 171 cases. The Bader charges' grid wasn't tested.", "Our DFT code, a second code with its own datasets, differed on the energies between states and tops by a mean 0.02 eV (1% of their mean size) and at most 0.14 eV, in 122 cases, and in r²SCAN+rVV10 by a mean 0.02 eV (1% of their mean size) and at most 0.15 eV, in 122 cases. It didn't repeat the formation energies.", "On lattice sites, a larger slab moved those differences in rev-vdW-DF2 by a mean 0.11 eV (13% of their mean size) and at most 0.53 eV, in 18 cases, and the formation energies by a mean 0.09 eV (5% of their mean size) and at most 0.59 eV, in 20 cases.", "Between the atoms, a larger slab moved those differences in rev-vdW-DF2 by a mean 0.08 eV (4% of their mean size) and at most 0.37 eV, in 9 cases, and the formation energies by a mean 0.05 eV (4% of their mean size) and at most 0.20 eV, in 9 cases.", "With three times the starts, on the same potential, 1 of 119 states and 1 of 15 tops were new or over 0.05 eV lower."], "sites": [{"site_under_the_outermost_atoms_Å": 0.0, "the_guest_lies": "in the site", "formation_energy_eV": {"rev-vdW-DF2": -0.57, "RPBE": -0.47, "BEEF-vdW": -0.44, "r²SCAN+rVV10": -0.6, "range": "0.16 eV, 31% of their mean size", "signs": "agree"}, "energy_over_that_at_4.6_Å_eV": {"rev-vdW-DF2": 0.54, "RPBE": 0.61, "BEEF-vdW": 0.62, "r²SCAN+rVV10": 0.53, "range": "0.09 eV, 16% of their mean size", "signs": "agree"}, "in_rev-vdW-DF2": {"move_off_the_site_Å": 0.05, "height_over_the_clean_face's_outermost_atoms_Å": 0.01, "nearest_neighbours_Å": {"Ir": [2.59, 2.59, 2.62, 2.66, 2.66, 2.76, 2.76]}, "bader_charge_e": 0.91, "largest_move_of_a_film_atom_Å": 0.05, "it_and_its_neighbours_Å": "Mo 0.00 0.00 0.01; Ir -0.81 -1.08 -2.20; Ir 0.90 1.01 -2.20; Ir 1.74 -1.42 -1.33; Ir -0.84 2.42 -0.70; Ir -2.54 0.34 -0.71; Ir 1.70 2.17 0.01; Ir -1.79 -2.10 0.01"}}, {"site_under_the_outermost_atoms_Å": 0.7, "the_guest_lies": "in the site", "formation_energy_eV": {"rev-vdW-DF2": -0.97, "RPBE": -0.89, "BEEF-vdW": -0.87, "r²SCAN+rVV10": -1.01, "range": "0.14 eV, 15% of their mean size", "signs": "agree"}, "energy_over_that_at_4.6_Å_eV": {"rev-vdW-DF2": 0.15, "RPBE": 0.18, "BEEF-vdW": 0.19, "r²SCAN+rVV10": 0.13, "range": "0.06 eV, 37% of their mean size", "signs": "agree"}, "in_rev-vdW-DF2": {"move_off_the_site_Å": 0.04, "height_over_the_clean_face's_outermost_atoms_Å": -0.72, "nearest_neighbours_Å": {"Ir": [2.61, 2.61, 2.64, 2.64, 2.67, 2.72, 2.72, 2.74, 2.74]}, "bader_charge_e": 1.03, "largest_move_of_a_film_atom_Å": 0.05, "it_and_its_neighbours_Å": "Mo 0.00 0.00 -0.72; Ir 0.76 -2.38 0.02; Ir 2.49 -0.27 0.02; Ir -0.90 -1.01 -2.99; Ir 0.81 1.08 -2.99; Ir 1.70 -1.39 -2.23; Ir -2.62 0.38 -1.38; Ir -0.90 2.49 -1.38; Ir -1.76 -2.10 -0.70; Ir 1.70 2.15 -0.70"}}, {"site_under_the_outermost_atoms_Å": 2.2, "the_guest_lies": "in the site", "formation_energy_eV": {"rev-vdW-DF2": -1.4, "RPBE": -1.36, "BEEF-vdW": -1.34, "r²SCAN+rVV10": -1.46, "range": "0.12 eV, 9% of their mean size", "signs": "agree"}, "energy_over_that_at_4.6_Å_eV": {"rev-vdW-DF2": -0.29, "RPBE": -0.29, "BEEF-vdW": -0.28, "r²SCAN+rVV10": -0.32, "range": "0.04 eV, 14% of their mean size", "signs": "agree"}, "in_rev-vdW-DF2": {"move_off_the_site_Å": 0.08, "height_over_the_clean_face's_outermost_atoms_Å": -2.17, "nearest_neighbours_Å": {"Ir": [2.57, 2.57, 2.69, 2.71, 2.71, 2.72, 2.73, 2.73, 2.74, 2.74, 2.77, 2.77]}, "bader_charge_e": 1.12, "largest_move_of_a_film_atom_Å": 0.04, "it_and_its_neighbours_Å": "Mo 0.00 0.00 -2.17; Ir 0.79 1.10 0.02; Ir -0.92 -0.99 0.02; Ir -1.74 1.42 -0.69; Ir 1.73 2.08 -2.25; Ir -1.69 -2.11 -2.25; Ir 1.71 -1.40 -3.76; Ir 0.87 -2.47 -1.40; Ir 2.60 -0.36 -1.40; Ir -2.58 0.36 -3.02; Ir -0.87 2.46 -3.02; Ir 0.86 1.05 -4.58; Ir -0.86 -1.05 -4.58"}}, {"site_under_the_outermost_atoms_Å": 4.6, "the_guest_lies": "in the site", "formation_energy_eV": {"rev-vdW-DF2": -1.12, "RPBE": -1.07, "BEEF-vdW": -1.06, "r²SCAN+rVV10": -1.14, "range": "0.08 eV, 7% of their mean size", "signs": "agree"}, "in_rev-vdW-DF2": {"move_off_the_site_Å": 0.01, "height_over_the_clean_face's_outermost_atoms_Å": -4.59, "nearest_neighbours_Å": {"Ir": [2.7, 2.7, 2.7, 2.7, 2.7, 2.7, 2.71, 2.71, 2.72, 2.72, 2.73, 2.73]}, "bader_charge_e": 1.07, "largest_move_of_a_film_atom_Å": 0.03, "it_and_its_neighbours_Å": "Mo 0.00 0.00 -4.59; Ir 0.88 1.03 -2.25; Ir -0.83 -1.07 -2.25; Ir -0.85 2.45 -5.36; Ir -2.57 0.34 -5.36; Ir 0.88 1.03 -6.93; Ir -0.84 -1.07 -6.93; Ir -1.72 1.40 -3.03; Ir 1.73 -1.41 -6.13; Ir 1.73 2.10 -4.59; Ir -1.71 -2.12 -4.59; Ir 2.58 -0.36 -3.78; Ir 0.87 -2.46 -3.78"}}], "run_times": ["rev-vdW-DF2 single points on a crystal at several volumes in VASP, 2 runs (1 atoms): 353 to 359 s each on 16 vCPUs (AMD EPYC).", "RPBE single points on a crystal at several volumes in VASP, 2 runs (1 atoms): 25 to 35 s each on 16 vCPUs (AMD EPYC).", "BEEF-vdW single points on a crystal at several volumes in VASP, 2 runs (1 atoms): 226 to 420 s each on 16 vCPUs (AMD EPYC, Intel Xeon).", "r²SCAN+rVV10 single points on a crystal at several volumes in VASP, 2 runs (1 atoms): 80 to 94 s each on 16 vCPUs (AMD EPYC).", "a search with the learned potential PET-MAD, 5 runs (56 atoms): 32 to 107 s each on 16 vCPUs (AMD EPYC, Intel Xeon).", "rev-vdW-DF2 relaxation of a slab in VASP, with the learned potential PET-MAD choosing the steps, 6 runs (56 atoms): 846 to 1,258 s each on 16 vCPUs (AMD EPYC, Intel Xeon).", "rev-vdW-DF2 single point on a slab in VASP, with Bader's charges by critic2, 5 runs (56 atoms): 588 to 849 s each on 16 vCPUs (AMD EPYC, Intel Xeon).", "RPBE, BEEF-vdW and r²SCAN+rVV10 single points on a slab in VASP, 5 runs (56 atoms): 2,487 to 3,419 s each on 16 vCPUs (AMD EPYC, Intel Xeon).", "rev-vdW-DF2 test for spin in VASP, 5 runs (56 atoms): 1,330 to 2,576 s each on 16 vCPUs (AMD EPYC)."]}